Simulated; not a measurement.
{"formula": "CsNpPuCl6", "space_group": "C2/c", "property": "magnetic ground state among collinear orders", "method": {"name": "r²SCAN+rVV10", "program": "dft", "known_error": "On compounds of Ce, Yb and the actinides in our tests, it told rightly whether a magnet has a net moment or is an antiferromagnet in 29 of 41, and gave moments to 30 of 43 that have no magnetic order."}, "notes": ["The moments are spins alone, and a site's is that within a sphere whose radius is about 0.4 of its atom's shortest bond.", "The values with spin–orbit coupling rest on a further run, with no atom moved and the spins started along c. All the others leave it out. A small change in an actinide's spin doesn't show that the coupling matters little.", "A partly filled 5f shell has several states in r²SCAN, and a calculation can end in one that is up to 0.1 eV per atom above the lowest, with another gap and another ranking of the magnetic orders. An order of the 5f electrons can distort a crystal far more here than it really does: in our tests it strained a cubic one by 3.5%.", "The moments on neptunium and plutonium are the spins alone, without the orbital moment, which opposes the spin and is usually as large or larger. The real moments on neptunium and plutonium, and their order, may be quite different, or they may vanish. With five 5f electrons plutonium's real moment is about 1 μB at most, and with six it is zero, so a larger spin here doesn't mean a larger real moment.", "The fillings of the 5f orbitals in these states weren't compared, so some of the difference between them may not be a coupling of the spins.", "r²SCAN puts the filled 5f levels of neptunium and plutonium too high and the empty ones too low, so the real gap may be much wider than r²SCAN's, as it was by 1.5 to 2 eV in our tests of three dioxides."], "caution": "Some of these results are doubtful; see the notes after them.", "structure": {"cell": {"a": 7.551, "b": 12.414, "c": 14.149, "beta": 90.01}, "sites": [["Cs", "4a", 0, 0, 0], ["Np", "4e", 0, 0.3351, 0.25], ["Pu", "4e", 0, 0.669, 0.25], ["Cl", "8f", 0.1339, 0.4987, 0.141], ["Cl", "8f", 0.1973, 0.1949, 0.1365], ["Cl", "8f", 0.2071, 0.1932, 0.6347]], "relaxed_in": "r²SCAN+rVV10", "starting_structure": "a calculated one from the Alexandria database"}, "values": {"magnetic_order": "antiferromagnetic", "kind_of_order_is_decided_in_this_method": true, "net_moment_μB_per_formula_unit": 0.0, "site_moments_μB": {"Np": [3.82, -3.82], "Pu": [5.26, -5.26]}, "with_spin_orbit": {"sizes_of_spin_moments_μB": {"Np": 3.69, "Pu": 5.08}}, "without_it_on_the_same_k_points": {"sizes_of_spin_moments_μB": {"Np": 3.82, "Pu": 5.26}}, "list_of_orders": [{"order": "spins opposed in none of the Np–Pu pairs at 4.24 Å and all at 7.05 Å", "energy_meV_per_magnetic_atom": -161}, {"order": "the ground state's order (spins opposed in 1/3 of the Np–Pu pairs at 4.24 Å and half at 7.05 Å)", "energy_meV_per_magnetic_atom": -159}, {"order": "spins opposed in 2/3 of the Np–Pu pairs at 4.24 Å and half at 7.05 Å", "energy_meV_per_magnetic_atom": -153}, {"order": "spins opposed in 1/3 of the Np–Pu pairs at 4.24 Å and none at 7.05 Å", "energy_meV_per_magnetic_atom": -139}, {"order": "spins opposed in all of the Np–Pu pairs at 4.24 Å and half at 7.05 Å", "energy_meV_per_magnetic_atom": -4.4}, {"order": "Np opposed to Pu (spins opposed in all of the Np–Pu pairs at 4.24 Å and all at 7.05 Å)", "energy_meV_per_magnetic_atom": -0.4}, {"order": "parallel spins", "energy_meV_per_magnetic_atom": 0}]}, "ground_state": {"method": "r²SCAN+rVV10", "program": "dft", "energy_above_hull_meV_per_atom": 93}, "notes_on_the_results": {"notes": ["By their coarse meshes of k-points, the list's energies can be several meV off.", "The crystal's relaxation began in space group P-31c with 18 atoms in the primitive cell, and didn't keep that symmetry.", "Spins are parallel out to 4.15 Å, and opposed in half of the Np–Pu pairs at 4.30 Å.", "This is the lowest state found from 18 collinear starts. The list's distances and energies, per Np or Pu atom, are from rougher runs with fewer k-points, on the structure to which parallel spins first relaxed. With the two compared states relaxed and with the full k-points, this state lies 121 meV per Np or Pu atom below parallel spins. The order that is lowest in the list was relaxed too, and ended clearly higher. The list leaves out further states, from −136 up. In the list, the states at −4.4 and −0.4 are metals.", "The ground state's band edges weren't searched for again with spin–orbit coupling, so its gap with that may be too wide."]}}